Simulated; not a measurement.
{"formula": "Ba2Au3AlSn4", "space_group": "P-4m2", "property": "plasma frequency and Fermi velocity", "method": {"name": "r²SCAN", "program": "The DFT code and BoltzTraP2 26.3.1", "known_error": "In our tests on 28 metals, its plasma frequencies missed the measured ones by 13% in the median and were mostly too high, most of all in the magnets Fe and FeSn, at 1.7 and 2.6 times the measured."}, "notes": ["BoltzTraP2 interpolated the bands from 1260 irreducible k-points. The sums over the Fermi surface are at 300 K, without spin–orbit coupling. The plasma frequency is Drude's, unscreened. All electrons are taken to have one mean free path λ, which isn't calculated. Correlations that make electrons heavier are left out."], "structure": {"cell": {"a": 4.743, "c": 11.652}, "sites": [["Ba", "2g", 0, 0.5, 0.2474], ["Au", "1a", 0, 0, 0], ["Au", "2g", 0, 0.5, 0.6328], ["Al", "1b", 0.5, 0.5, 0], ["Sn", "1c", 0.5, 0.5, 0.5], ["Sn", "1d", 0, 0, 0.5], ["Sn", "2g", 0, 0.5, 0.8688]], "relaxed_in": "r²SCAN", "starting_structure": "a calculated one from the Alexandria database"}, "values": {"plasma_frequency_eV": 4.11, "rms_fermi_velocity_1e5_m_per_s": 6.58, "resistivity_times_mean_free_path_1e-16_ohm_m2": 21.0, "lowest_plasma_frequency_eV": 2.58, "highest_plasma_frequency_eV": 4.69, "resistivity_times_mean_free_path_along_best_axis_1e-16_ohm_m2": 16.5, "resistivity_times_mean_free_path_along_worst_axis_1e-16_ohm_m2": 46.1}, "ground_state": {"method": "r²SCAN", "program": "dft", "energy_above_hull_meV_per_atom": 42, "magnetic_order": "none"}, "notes_on_the_results": {"notes": ["The plasma frequency is 4.69 eV in the ab plane and 2.58 along c, with a root mean square of 4.11. On their own k-mesh, these sums have 0.39 states per eV and atom at the Fermi level.", "The resistivity times λ is 16.5 × 10⁻¹⁶ Ω m² in the ab plane and 46.1 along c, with a harmonic mean of 21.0."]}, "run_times": {"this_property": ["r²SCAN single point with band energies (10 atoms, 196 k-points, bands at 40 k-points): 17 s on 4 vCPUs (AMD EPYC).", "r²SCAN single point with band energies, 8 runs (10 atoms, 196 k-points): from 16 s (bands at 90 k-points) to 61 s (bands at 1,260 k-points) on 16 vCPUs (AMD EPYC), summing to 4.6 min.", "BoltzTraP2, band interpolation and Boltzmann transport, 5 runs (10 atoms, 6 bands): from 4 s (40 irreducible k-points) to 15 s (1,260 irreducible k-points) on 4 vCPUs, summing to 40 s.", "Together these used 78 vCPU-minutes."]}}